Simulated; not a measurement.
{"formula": "Zr2Pt2GaSb", "space_group": "I-42d", "property": "point defect", "of": {"defect": "As on Sb's site"}, "method": {"name": "DD-RSH-CAM supercell at one k-point, with the atoms held where r²SCAN left them after a search in PBEsol, and corrected for its size", "program": "VASP 6.6.1, with our DFT code for the band gap and the permittivities, and pydefect 0.10.1 for the correction"}, "notes": ["An electron that might trap itself beside it wasn't sought. Only the nearest neighbours are listed, so longer bonds may be left out.", "The remaining notes are on the crystal's structure and ground state.", "In an intermetallic compound, boride, carbide or silicide of a transition metal, the gap in r²SCAN can be too wide as well as too narrow.", "With spin–orbit coupling a gap in r²SCAN is usually too narrow, so it needn't be nearer the real one than the gap without."], "values": {"host_band_gap_eV": 1.22, "stable_charges": [0], "transition_levels": []}, "structure": {"cell": {"a": 6.292, "c": 12.567}, "sites": [["Zr", "8c", 0, 0, 0.2446], ["Pt", "8d", 0.2443, 0.25, 0.125], ["Ga", "4a", 0, 0, 0], ["Sb", "4b", 0, 0, 0.5]], "relaxed_in": "r²SCAN", "starting_structure": "a calculated one from the Open Quantum Materials Database"}, "ground_state": {"method": "r²SCAN", "program": "our DFT code", "energy_above_hull_meV_per_atom": 0, "magnetic_order": "none"}, "notes_on_the_results": {"notes": ["Charges from +2 to −2 were calculated, in a supercell of 60 atoms whose images lie 11.8 Å apart. There, at one mean-value k-point, away from Γ, VASP relaxed 15 defect structures with PBEsol, and then, with r²SCAN, the best at each charge that the defect held. A relaxation stops, often at its first step in the second functional, once it is predicted to gain under 4 meV more in the first or 8 meV in the second, and that gain is counted. One that runs out of steps may have up to 50 meV left. The size correction (after Kumagai and Oba) uses a static permittivity of 20.", "VASP then ran DD-RSH-CAM on one of the defect's structures and on the perfect cell, with the atoms held. Those are the states that were stable in r²SCAN or might become so, and the hybrid hasn't tested any other charge. The valence-band top is the perfect cell's highest level, moved by r²SCAN's step from its k-point to the true top, and the gap of 1.2 eV is DD-RSH-CAM's by our DFT code. These values leave out spin–orbit coupling, which narrows the ground state's gap by 0.13 eV. DD-RSH-CAM's share of exact exchange falls from 100% at short range to 6% at long range, which is the inverse of the crystal's electronic permittivity, and is half way between at 0.4 Å. Where a band edge is made of d levels whose shell isn't full, DD-RSH-CAM's gap can be far too wide: by 1 to 3 eV in the monoxides from MnO to NiO (Liu et al., 2020, J. Phys.: Condens. Matter 32, 015502). In our tests it is 0.7 eV too wide in TiO₂, whose shell is empty, and in LiCoO₂, whose cobalt has no moment, it is 6.5 eV where HSE06 gives 4.2.", "The defect is neutral at every Fermi level, with no level found in the gap. No positive state was found to be stable in the gap. No negative state was found to be stable in the gap.", "Counting from the valence-band top, the study from r²SCAN's energies, in HSE06's gap of 1.4 eV, has no level in the gap.", "At a charge of 0, it has 4 Pt at 2.71 Å and 6 Zr at 3.11 to 3.18 Å, where Sb had 4 Pt at 2.74 Å and 6 Zr at 3.15 to 3.21 Å."], "on_the_method": {"known_error": "This sort of defect wasn't checked systematically, but donors' levels deeper than 0.1 eV were 0.4 eV from measured ones on average, and anion vacancies' 0.2 eV."}}, "run_times": {"this_property": ["Our DFT code, r²SCAN DFPT permittivity and Born charges with their ground state (12 atoms, 5×5×5 k-mesh, further k-points of its own for the field's response): 22 s on 16 vCPUs (AMD EPYC).", "Our DFT code, RPA@r²SCAN dielectric matrix at one q-point with its ground state (12 atoms, 4 k-points, 1,038 empty bands, 150 eV screening cutoff): 48 s on 16 vCPUs (Intel Xeon).", "Our DFT code, DD-RSH-CAM single point (12 atoms, 75 k-points): 42 s on 16 vCPUs (AMD EPYC).", "Our DFT code, DD-RSH-CAM's screened stand-in single point with band energies (12 atoms, 75 k-points, bands at 2 k-points): 76 s on 16 vCPUs (AMD EPYC).", "Our DFT code, r²SCAN single point (12 atoms, 36 k-points): 10 s on 4 vCPUs (AMD EPYC).", "Our DFT code, HSE06 single point with band energies (12 atoms, 75 k-points, bands at 2 k-points): 2.3 min on 16 vCPUs (AMD EPYC).", "Our DFT code, r²SCAN single point with band energies (12 atoms, 75 k-points, bands at 4 k-points): 13 s on 4 vCPUs (AMD EPYC).", "Our DFT code, r²SCAN DFPT Γ-point phonons, permittivity and Born charges with their ground state (12 atoms, 5×5×5 k-mesh, further k-points of its own for the field's response): 69 s on 16 vCPUs (AMD EPYC).", "pydefect, finite-size charge corrections, 12 runs: 2 s each on 4 vCPUs (AMD EPYC), summing to 24 s.", "Its runs, timed or not, include those on the perfect crystal, and the semilocal search for the defect's structures."]}}